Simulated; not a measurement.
{"formula": "Hf4Al3", "space_group": "P6/mmm", "property": "electron–phonon coupling and superconductivity", "method": {"name": "Harmonic phonons and their coupling to the electrons by linear response in PBEsol, with spin–orbit coupling, and then the isotropic Eliashberg equations, with an assumed μ* of 0.13, the conventional value (arXiv:cond-mat/9604124), which we take at the phonons' root mean square energy", "program": "dft", "known_error": "In our tests on 11 heavy superconductors it gave 0.4 to 3.4 times the measured transition temperatures, and typically 0.8 times."}, "notes": ["The mesh of phonons stands for a supercell 16 Å wide. The electrons' smearing of 0.4 eV, with which the phonons were calculated, can hide a weak charge-density wave. For the sums over the Fermi surface, the phonons and their coupling were interpolated onto a much denser mesh.", "A transition temperature of zero means that none was found down to 0.1 K.", "It's in PBEsol since we don't run r²SCAN's linear response with spin–orbit coupling."], "caution": "Some of these results are doubtful; see the notes after them.", "structure": {"cell": {"a": 5.338, "c": 5.404}, "sites": [["Hf", "2c", "1/3", "2/3", 0], ["Hf", "2e", 0, 0, 0.2401], ["Al", "3g", 0.5, 0, 0.5]], "relaxed_in": "r²SCAN", "starting_structure": "a calculated one from the Materials Project"}, "values": {"electron_phonon_coupling_lambda": 0.23, "lambda_by_the_element_that_moves": {"Hf": 0.2, "Al": 0.03}, "three_lowest_branches_share_of_lambda_percent": 18, "most_strongly_coupled_share_of_the_zone_that_gives_half_of_lambda_percent": 40, "superconducting_temperature_K": 0.0, "superconducting_temperature_at_other_mu_star_K": {"0.10": 0, "0.16": 0}, "superconducting_temperature_anisotropic_K": 0.0, "sommerfeld_coefficient_with_phonon_enhancement_mJ_per_K2_per_mol_of_formula_units": 7.7, "states_of_both_spins_at_fermi_level_per_eV_per_atom": 0.38, "plasma_energy_eV": 3.5, "root_mean_square_fermi_speed_1e6_m_per_s": 0.48, "coupling_weighted_logarithmic_mean_phonon_energy_meV": 15, "coupling_weighted_root_mean_square_phonon_energy_meV": 18, "lambda_times_mean_square_phonon_energy_meV2": 78, "phonon_energy_below_which_half_of_lambda_lies_meV": 14, "highest_phonon_energy_meV": 53}, "ground_state": {"method": "r²SCAN", "program": "dft", "energy_above_hull_meV_per_atom": 0, "magnetic_order": "none"}, "notes_on_the_results": {"notes": ["The values aren't for the structure given, but for the one to which it relaxes again in PBEsol without spin–orbit coupling, where its volume is 1.8% smaller.", "With an eighth of the points on the mesh for the Fermi surface, λ comes out 3% lower. The full mesh's density of states is within 3% of the converged one. The phonons' own mesh wasn't refined. The phonons were calculated directly at none of the wavevectors that would double the primitive cell, so an instability there could be missed."]}, "run_times": {"this_property": ["PBEsol single point, 2 runs (7 atoms): 6 s (5×5×5 k-mesh) and 12 s (900 k-points) on 4 vCPUs (AMD EPYC).", "PBEsol relaxation (7 atoms, 7×7×7 k-mesh, 6 steps): 10 s on 4 vCPUs (AMD EPYC).", "PBEsol+SOC DFPT electron–phonon coupling with its ground state, Boltzmann resistivity and Eliashberg equations (7 atoms, 6×6×6 k-mesh, 3×3×3 q-mesh, 16×16×16 fine k- and q-mesh): 28 min on 60 vCPUs (Intel Xeon).", "Together these used 28 vCPU-hours."]}}